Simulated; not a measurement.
{"formula": "Y2Cu4AuGa3", "space_group": "P-4m2", "property": "relaxed structure and formation energy", "method": {"name": "r²SCAN", "program": "dft", "known_error": "On alloys and other crystals with few anions or none in our tests, it missed measured formation enthalpies by 0.05 eV per atom and volumes by 1.5% on average. Its competing phases and elements may have used any of our builds. Put on one zero, their energies agreed within 0.13 meV per atom in nine of ten, but about one magnetic run in fifty ended in another state."}, "notes": ["A learned potential took the relaxation's first steps, and DFT finished it. No distortion of lower symmetry was looked for, except any that an order of spins or orbitals brings, so the crystal may be unstable against one.", "The values with spin–orbit coupling rest on a further run, with no atom moved. All the others leave it out.", "The hull is built from a list of measured and predicted phases of these elements, in the same method. Most of those were relaxed by a learned potential and then loosely by DFT, which in a few left the potential's cell as it was.", "In our tests the cohesive energies of 22 transition metals missed by 0.4 eV per atom on average, and a compound carries its elements' errors in proportion.", "The states at the Fermi level are averaged over about 0.1 eV.", "A label such as Cu1 counts that element's sites, in the structure's order.", "The formation energy is relative to hcp Y (ferromagnetic in r²SCAN, unlike the real metal; the moments lower that metal by about 40 meV per Y atom), fcc Cu, fcc Au and α-Ga.", "Our list of phases has no other structure of this formula, so none was compared."], "structure": {"cell": {"a": 4.076, "c": 10.333}, "sites": [["Y", "2g", 0, 0.5, 0.2424], ["Cu", "1a", 0, 0, 0], ["Cu", "1b", 0.5, 0.5, 0], ["Cu", "2g", 0, 0.5, 0.6465], ["Au", "1c", 0.5, 0.5, 0.5], ["Ga", "1d", 0, 0, 0.5], ["Ga", "2g", 0, 0.5, 0.8743]], "relaxed_in": "r²SCAN", "before_relaxation": {"source": "a calculated one from the Alexandria database", "space_group": "P-4m2", "cell": {"a": 4.032, "c": 10.838}, "sites": [["Y", "2g", 0, 0.5, 0.2458], ["Cu", "1a", 0, 0, 0], ["Cu", "1b", 0.5, 0.5, 0], ["Cu", "2g", 0, 0.5, 0.6505], ["Au", "1c", 0.5, 0.5, 0.5], ["Ga", "1d", 0, 0, 0.5], ["Ga", "2g", 0, 0.5, 0.8703]]}}, "values": {"formation_energy_eV_per_atom": -0.444, "energy_above_hull_meV_per_atom": 82, "cohesive_energy_eV_per_atom": 4.02, "band_gap_eV": 0.0, "states_at_fermi_level_per_eV_per_atom": 0.54, "unenhanced_sommerfeld_coefficient_mJ_per_K2_per_mol_of_atoms": 1.27, "density_g_per_cm3": 8.11, "volume_Å3_per_atom": 17.17, "magnetic_order": "none", "formation_energy_with_spin_orbit_eV_per_atom": -0.45, "band_gap_with_spin_orbit_eV": 0.0, "states_at_fermi_level_with_spin_orbit_per_eV_per_atom": 0.53, "dimensions_of_bonding": 3, "is_polar": false, "nearest_neighbours_Å": {"Cu–Ga": 2.35, "Cu–Au": 2.54, "Y–Cu": 3.1}, "neighbours": {"Y": "8 Cu (4 at 3.10 and 4 at 3.23 Å), 6 Ga (4 at 3.12 and 2 at 3.35 Å) and 2 Au at 3.35 Å", "Cu1 and Cu2": "4 Ga at 2.42 Å, 4 Cu at 2.88 Å and 4 Y at 3.23 Å [distorted cuboctahedron]", "Cu3": "3 Ga (1 at 2.35 and 2 at 2.54 Å), 2 Au at 2.54 Å and 4 Y at 3.10 Å", "Au": "4 Cu at 2.54 Å, 4 Ga at 2.88 Å and 4 Y at 3.35 Å [distorted cuboctahedron]", "Ga1": "4 Cu at 2.54 Å, 4 Au at 2.88 Å and 4 Y at 3.35 Å [distorted cuboctahedron]", "Ga2": "5 Cu (1 at 2.35 and 4 at 2.42 Å) and 4 Y at 3.12 Å"}, "shortest_distances_of_other_pairs_Å": {"Ga–Ga": 3.88}, "lowest_mixture_of_other_formulas": [{"formula": "YCu3Ga2", "space_group": "Cmmm", "share_of_atoms": 0.6, "formation_energy_eV_per_atom": -0.417, "structure_is_by_analogy": true}, {"formula": "YAuGa", "space_group": "Imm2", "share_of_atoms": 0.3, "formation_energy_eV_per_atom": -0.921, "structure_is_by_analogy": true}, {"formula": "Cu", "share_of_atoms": 0.1}], "energy_above_that_mixture_meV_per_atom": 82}, "notes_on_the_results": {"notes": ["No lower state came from starting with parallel or opposed spins."]}, "run_times": {"relaxation_and_ground_state": ["The learned potential PET-MAD, first guess at the structure, which DFT may not use (10 atoms): 13 s on 4 vCPUs (AMD EPYC).", "r²SCAN single point, 10 runs: from 10 s (10 atoms, 196 k-points, light settings) to 71 s (20 atoms, 98 k-points, spin-polarised, light settings) on 4 vCPUs, summing to 4.9 min.", "r²SCAN single point, 2 runs (20 atoms, 108 k-points, spin-polarised, light settings): 27 to 28 s each on 16 vCPUs (AMD EPYC).", "r²SCAN relaxation, 2 runs (10 atoms): 18 s (256 k-points, 8 steps) and 22 s (486 k-points, 6 steps) on 16 vCPUs (AMD EPYC).", "r²SCAN single point with band energies (10 atoms, 256 k-points, bands at 126 k-points): 12 s on 16 vCPUs (AMD EPYC).", "r²SCAN single point with density of states (10 atoms, 147 k-points, 1,176-point k-mesh for the density of states): 35 s on 4 vCPUs (AMD EPYC).", "r²SCAN+SOC single point with density of states (10 atoms, 147 k-points, 1,176-point k-mesh for the density of states): 40 s on 16 vCPUs (AMD EPYC).", "Together these used 62 vCPU-minutes."]}}